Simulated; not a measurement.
{"formula": "FePt12Cu3", "space_group": "P4/mmm", "property": "magnetic moments under pressure", "method": {"name": "r²SCAN, from cells of slightly less and more volume with the shape and atoms relaxed, at 0 K", "program": "dft", "known_error": "In our tests of r²SCAN on three strongly magnetic metals, the net moment's fall with pressure was within 12% of the measured one in two of them, but three times too small in YFe₂, and in 29 crystals whose d ln m/d ln V was 1 or more, another meta-GGA found no magnetic order in half, and typically differed by a factor of two in the rest."}, "notes": ["The values leave out spin–orbit coupling.", "The remaining notes are on the crystal's structure and ground state.", "r²SCAN puts the magnetic metals Cr, Fe and Co too low in energy beside many of their compounds, so one that has been made can seem unstable, most of all where that element is among its competing phases.", "r²SCAN can give a metal moments that are too large, or that the real one lacks, and can choose the wrong order."], "caution": "The crystal's structure or ground state is in some doubt; see the notes after the results.", "structure": {"cell": {"a": 3.873, "c": 15.444}, "sites": [["Fe", "1a", 0, 0, 0], ["Pt", "1c", 0.5, 0.5, 0], ["Pt", "1d", 0.5, 0.5, 0.5], ["Pt", "2h", 0.5, 0.5, 0.2503], ["Pt", "4i", 0, 0.5, 0.1245], ["Pt", "4i", 0, 0.5, 0.3753], ["Cu", "1b", 0, 0, 0.5], ["Cu", "2g", 0, 0, 0.251]], "relaxed_in": "r²SCAN", "starting_structure": "a calculated one from the Alexandria database"}, "values": {"log_moment_slope_with_log_volume": 0.74, "hydrostatic_bulk_modulus_GPa": 246}, "ground_state": {"method": "r²SCAN", "program": "dft", "energy_above_hull_meV_per_atom": 5, "magnetic_order": "ferromagnetic", "kind_of_order_is_decided_in_this_method": false}, "notes_on_the_results": {"notes": ["With 2% less and more volume (steps of 0.02 in ln V), and the shape and atoms relaxed, in the same magnetic order, the pressure changes by +5.17 and −4.65 GPa, which is a bulk modulus of 246 GPa. Each 1% of volume changes a by 0.33% and c by 0.34%.", "The integral of the spin density's size, which is 0.33 μB per atom, changes by −1.45% when squeezed and by +1.51% when stretched, so d ln m/d ln V is 0.74. The net moment changes by −0.074 and +0.075 μB per formula unit.", "The remaining notes are on the crystal's structure and ground state.", "The magnetic order is undecided, since the lowest states are too close to rank with confidence."]}, "run_times": {"this_property": ["r²SCAN relaxation in a fixed cell, 7 runs (16 atoms, 392 k-points, spin-polarised): from 19 s (1 step) to 75 s (3 steps) on 16 vCPUs, summing to 5.4 min."]}}